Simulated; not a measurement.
{"formula": "TlRu(PO4)2", "space_group": "R-3", "property": "orbital make-up of the electronic states", "method": {"name": "r²SCAN, with Löwdin's projections of the states", "program": "our DFT code", "known_error": "In our tests on 61 crystals, our DFT code and VASP agreed within 0.05 eV on a centre and 1 point on a share nine times in ten, but another choice of orbitals often changes a share by 10 to 60% of itself, and typically moves a centre by 0.1 eV, or by 0.3 for an early metal's d and 0.7 for a metal's p."}, "notes": ["Our DFT code projects the states on free atoms' orbitals, made orthogonal by Löwdin's method, and our own script averages over energy, so counts and shares are approximate.", "A shell's centre is the mean energy of the middle 80% of its filled states, over all its element's atoms, and its marks are the means around their 10% and 90% points. Its count includes its share of the bonds, so a formally empty shell has one too.", "What a shell has below the lowest energy that is counted, as in the 2s bands of N, O and F, is left out, so its count can be short.", "Energies are from the valence-band top, and states are counted down to −12 eV, or −17 for Tl 6s. A shell may have gaps between its marks, so its centre is a mean and needn't be a level. Weight in a distant band can pull a mark far out, and the centre too.", "The shares of the highest filled and the lowest empty state are means over any states that are degenerate with them. Those within 0.3 eV can differ, since a flatter band nearby can outweigh that state.", "The rest of the states lies in shells that aren't named, such as most elements' outer s, or in no orbital, as between the atoms. Most metals' empty p shells aren't projected on, so their neighbours' counts and shares take in part of that weight.", "These states are calculated without spin–orbit coupling, which would split Tl 6p.", "The remaining notes are on the crystal's structure and ground state.", "The magnetic orders were compared without spin–orbit coupling, which is strong on Ru, and can change which is lowest.", "r²SCAN can choose the wrong magnetic order, or give one to a crystal that really has none."], "caution": "The crystal's structure or ground state is in some doubt; see the notes after the results.", "structure": {"cell": {"a": 4.802, "c": 25.649}, "sites": [["Tl", "3a", 0, 0, 0], ["Ru", "3b", 0, 0, 0.5], ["P", "6c", 0, 0, 0.2327], ["O", "6c", 0, 0, 0.2907], ["O", "18f", 0.0154, 0.3824, 0.8773]], "relaxed_in": "r²SCAN", "starting_structure": "a calculated one, made by putting other elements into a structure from the Materials Project or the Crystallography Open Database and relaxing it with the learned potential PET-OMat"}, "values": {"filled_shells": {"Tl 6s": {"electrons_per_atom": 2.0, "centre_eV": -2.1, "lower_mark_eV": -4.2, "upper_mark_eV": -0.2}, "Tl 6p": {"electrons_per_atom": 0.4, "centre_eV": -2.88, "lower_mark_eV": -5.1, "upper_mark_eV": -1.1}, "Ru 4d": {"electrons_per_atom": 5.6, "centre_eV": -4.54, "lower_mark_eV": -8.6, "upper_mark_eV": -0.8}, "P 3p": {"electrons_per_atom": 1.1, "centre_eV": -5.59, "lower_mark_eV": -8.1, "upper_mark_eV": -2.4}, "O 2p": {"electrons_per_atom": 4.9, "centre_eV": -3.52, "lower_mark_eV": -7.6, "upper_mark_eV": -1.0}}, "shares_within_0.3_eV_of_the_valence_band_top_percent": {"O 2p": 62, "Tl 6s": 25, "Ru 4d": 9, "P 3p": 1, "the rest": 2}, "shares_within_0.3_eV_of_the_conduction_band_bottom_percent": {"Ru 4d": 63, "O 2p": 32, "P 3p": 1, "the rest": 3}, "shares_of_the_highest_filled_state_percent": {"O 2p": 63, "Tl 6s": 23, "Ru 4d": 11, "P 3p": 1, "the rest": 2}, "shares_of_the_lowest_empty_state_percent": {"Ru 4d": 71, "O 2p": 23, "P 3p": 3, "the rest": 3}}, "ground_state": {"method": "r²SCAN", "program": "our DFT code", "energy_above_hull_meV_per_atom": 26, "magnetic_order": "antiferromagnetic"}, "notes_on_the_results": {"notes": ["The remaining notes are on the crystal's structure and ground state.", "A non-collinear magnetic order, of which none was calculated, is likely to be lower.", "Without a U, the gap in r²SCAN of a compound with moments on an open d shell can be several times too narrow."]}, "run_times": {"this_property": ["Our DFT code, r²SCAN single point with density of states (24 atoms, 112 k-points, 588-point k-mesh for the density of states, spin-polarised): 2.0 min on 16 vCPUs (Intel Xeon)."]}}